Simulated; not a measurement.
{"formula": "Mn6O5F7", "space_group": "P1", "property": "relaxed structure and formation energy", "method": {"name": "r²SCAN+U (U = 1.7 eV on Mn)", "program": "dft", "known_error": "On oxides and halides with a U in our tests, it missed measured formation enthalpies by 0.03 eV per atom and volumes by 1% on average. Its competing phases and elements may have used any of our builds. Put on one zero, their energies agreed within 0.13 meV per atom in nine of ten, but about one magnetic run in fifty ended in another state."}, "notes": ["The hull is built from a list of measured and predicted phases of these elements, in the same method. Most of those were relaxed by a learned potential and then loosely by DFT, which in a few left the potential's cell as it was.", "The energies of the metals with a U, and of O₂, F₂ and Cl₂, each have a shift that is fitted to measured formation enthalpies.", "In our tests on fluorides of Cr and Co, the method favoured the metal's higher valence by about 0.2 eV per metal atom, which bears on the energy above the hull.", "A label such as Mn1 counts that element's sites, in the structure's order.", "The formation energy is relative to Mn's fitted energy, O₂'s fitted energy and F₂'s fitted energy.", "Its gap is called direct or indirect in the zone of the magnetic cell, which is twice as large as the crystal's primitive cell and folds its bands.", "In our tests on five chlorides and bromides, the gap in r²SCAN with a U was up to 1.5 eV too narrow. We have tested no fluoride, whose gap may be several eV too narrow.", "r²SCAN+U can choose the wrong magnetic order, or give one to a crystal that really has none."], "caution": "Some of these results are doubtful; see the notes after them.", "values": {"formation_energy_eV_per_atom": -2.443, "energy_above_hull_meV_per_atom": 45, "band_gap_eV": 0.78, "gap_is_direct": true, "least_direct_gap_eV": 0.78, "density_g_per_cm3": 4.35, "volume_Å3_per_atom": 11.51, "magnetic_order": "antiferromagnetic", "kind_of_order_is_decided_in_this_method": true, "net_moment_μB_per_formula_unit": 0.0, "dimensions_of_bonding": 3, "is_polar": true, "nearest_neighbours_Å": {"Mn–O": 1.84, "Mn–F": 1.96}, "neighbours": {"Mn1 and Mn2": "2 O at 1.84 to 1.88 Å and 4 F at 1.96 to 2.13 Å [MnO₂F₄ octahedron, uneven bonds, angles 78 to 103°]", "Mn3": "2 O at 1.88 and 1.91 Å and 4 F at 1.99 to 2.08 Å [MnO₂F₄ octahedron, angles 79 to 105°]", "Mn4 and Mn5": "3 O at 1.88 to 1.94 Å and 3 F at 2.01 to 2.28 Å [MnO₃F₃ octahedron, uneven bonds, angles 78 to 101°]", "Mn6": "3 O (1 at 2.01, 1 at 2.02 and 1 at 2.05 Å) and 3 F (1 at 2.22, 1 at 2.23 and 1 at 2.68 Å) [1 more F at 3.00 Å]", "O1, O2, O4 and O5": "3 Mn at 1.84 to 2.05 Å", "O3": "3 Mn (1 at 1.85, 1 at 1.88 and 1 at 1.90 Å)", "F1": "3 Mn (1 at 2.01, 1 at 2.04 and 1 at 2.68 Å, the nearest two 104° apart)", "F2, F3, F6 and F7": "3 Mn at 1.98 to 2.28 Å", "F4 and F5": "3 Mn at 1.96 to 2.23 Å"}, "shortest_distances_of_other_pairs_Å": {"Mn–Mn": 2.9}, "lowest_mixture_of_other_formulas": [{"formula": "MnF2", "space_group": "P4_2/mnm", "share_of_atoms": 0.583, "formation_energy_eV_per_atom": -2.953, "structure_is_from": "the Materials Project"}, {"formula": "MnO2", "space_group": "P4_2/mnm", "share_of_atoms": 0.417, "formation_energy_eV_per_atom": -1.836, "structure_is_from": "the Materials Project"}], "energy_above_that_mixture_meV_per_atom": 45}, "structure": {"cell": {"a": 4.731, "b": 5.68, "c": 7.786, "alpha": 85.39, "beta": 86.11, "gamma": 84.27}, "sites": [["Mn", "1a", 0, 0, 0], ["Mn", "1a", 0.0113, 0.6765, 0.3167], ["Mn", "1a", 0.021, 0.334, 0.6511], ["Mn", "1a", 0.5267, 0.1532, 0.3304], ["Mn", "1a", 0.5338, 0.837, 0.642], ["Mn", "1a", 0.6029, 0.511, 0.991], ["O", "1a", 0.3208, 0.1243, 0.5536], ["O", "1a", 0.7309, 0.1979, 0.1144], ["O", "1a", 0.7309, 0.8737, 0.4256], ["O", "1a", 0.7344, 0.5527, 0.7397], ["O", "1a", 0.8576, 0.7206, 0.1015], ["F", "1a", 0.1825, 0.2823, 0.8885], ["F", "1a", 0.2155, 0.6228, 0.532], ["F", "1a", 0.2585, 0.9502, 0.2143], ["F", "1a", 0.3162, 0.8069, 0.8725], ["F", "1a", 0.3204, 0.4557, 0.2272], ["F", "1a", 0.8085, 0.0518, 0.76], ["F", "1a", 0.8294, 0.3674, 0.4293]], "relaxed_in": "r²SCAN+U (U = 1.7 eV on Mn)", "before_relaxation": {"source": "a calculated one from the Materials Project", "space_group": "P1", "cell": {"a": 4.812, "b": 5.738, "c": 7.896, "alpha": 85.77, "beta": 86.39, "gamma": 85.21}, "sites": [["Mn", "1a", 0, 0, 0], ["Mn", "1a", 0.0041, 0.6743, 0.3157], ["Mn", "1a", 0.0268, 0.3314, 0.6518], ["Mn", "1a", 0.5248, 0.1547, 0.3284], ["Mn", "1a", 0.5342, 0.8323, 0.645], ["Mn", "1a", 0.5867, 0.5059, 0.9892], ["O", "1a", 0.3324, 0.1274, 0.556], ["O", "1a", 0.7197, 0.1971, 0.1079], ["O", "1a", 0.7226, 0.8685, 0.4233], ["O", "1a", 0.7306, 0.5454, 0.7436], ["O", "1a", 0.8506, 0.7178, 0.0972], ["F", "1a", 0.1932, 0.2834, 0.8941], ["F", "1a", 0.2075, 0.6242, 0.5364], ["F", "1a", 0.2369, 0.9629, 0.2209], ["F", "1a", 0.3242, 0.8041, 0.8791], ["F", "1a", 0.3258, 0.4661, 0.2251], ["F", "1a", 0.827, 0.0449, 0.7568], ["F", "1a", 0.8319, 0.364, 0.4245]]}}, "notes_on_the_results": {"notes": ["DFT reaches this structure both by itself and after a learned potential has taken the relaxation's first steps. No distortion of lower symmetry was looked for, except any that an order of spins or orbitals brings, so the crystal may be unstable against one.", "Through their 2 O and 4 F, Mn1 to Mn3 each share edges with 2 Mn, and corners with 8 Mn (Mn–O/F–Mn 117 to 136°). Through their 3 O and 3 F, Mn4 to Mn6 each share edges with 2 Mn, and corners with 8 Mn (Mn–O/F–Mn 117 to 136°).", "Another structure of this formula, one from the Materials Project in space group C2, lies 7 meV per atom below the crystal. That structure has a formation energy of −2.450 eV per atom and 11.3 Å³ per atom, and is listed with 18 atoms in its primitive cell. On its own mesh of k-points, that structure's gap is zero in r²SCAN+U (a full calculation may find another magnetic order, and a gap that differs by about 1 eV).", "Occupations of the d shells' natural orbitals, out of 1 for each spin, with U = 1.7 eV on Mn: Mn1, majority 1.00, 0.99 × 2, 0.98, 0.52 and minority 0.20, 0.11, 0.08, 0.06, 0.04; Mn2, majority 0.99 × 3, 0.98, 0.48 and minority 0.21, 0.12, 0.09, 0.06, 0.05; Mn3, majority 1.00, 0.99 × 3, 0.47 and minority 0.22, 0.11, 0.09, 0.07, 0.03; Mn4, majority 1.00, 0.99 × 2, 0.98, 0.49 and minority 0.22, 0.11, 0.08, 0.06, 0.05. Other sites are left out.", "The electrons with a U may settle in several states, and this is the lowest that a search found in this cell."]}, "run_times": {"relaxation_and_ground_state": ["The learned potential PET-OMat, first guess at the structure, which DFT may not use (18 atoms): 10 s on 4 vCPUs (AMD EPYC).", "r²SCAN+U single point, 64 runs (spin-polarised): from 9 s (18 atoms, 90 k-points, light settings) to 2.6 min (36 atoms, 96 k-points) on 16 vCPUs, summing to 36 min.", "r²SCAN+U search for the lowest filling of the orbitals, 3 runs (spin-polarised, light settings): from 50 s (18 atoms, 12 k-points) to 69 s (36 atoms, 9 k-points) on 4 vCPUs (Intel Xeon), summing to 2.9 min.", "r²SCAN+U relaxation, 8 runs (spin-polarised): from 53 s to 3.8 min (both of those: 36 atoms, 48 k-points, 9 steps) on 16 vCPUs, summing to 14 min.", "r²SCAN+U single point with band energies, 2 runs (36 atoms, 96 k-points, spin-polarised): 64 s (bands at 24 k-points) and 3.8 min (bands at 199 k-points) on 16 vCPUs.", "Together these used 15 vCPU-hours."]}}